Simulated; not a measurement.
{"property": "core-level binding energies and their shifts (XPS)", "surface": "bare Ta(110)", "species": "MgCp2 (bis(cyclopentadienyl)magnesium), after a reaction on the surface. It is split into C10H8Mg (bonded to the surface's Ta) and 2 × H (bonded to the surface's Ta). Within the adsorbate 2 Mg–C and 2 C–H bonds opened.", "structure_from": "r²SCAN+rVV10 in our DFT code relaxed it, after a search with a learned potential. That search was for the whole adsorbate and met this product on the way, so other products may lie lower, and the barrier to it wasn't calculated. In that functional it lies at -5.40 eV from the clean slab and the free adsorbate.", "series": ["Core levels of the products of the adsorption of the compounds MCp2 on bare Ta(110), changing the central atom M", "Core levels of the products of the adsorption of MgCp2 on the close-packed faces of bare metals, changing the metal"], "slab": "The slab was cut from the bulk crystal, with 4 atomic layers. The lowest 2 are held at the bulk's places. Here its cell has 64 Ta, Mg, 10 C and 10 H in all, on 1.23 nm², which makes 0.81 of the added species per nm².", "definition": "A binding energy is the energy that takes one electron out of that atom's core shell, with the other electrons relaxed and the nuclei held, as in the main line of an X-ray photoelectron spectrum (XPS). It counts from the Fermi level. For a shift from a gas, the clean face's work function is added. A shift is this line less the other, so that a positive one is a higher binding energy. Its initial-state part is the change in the depth of the shell's Kohn–Sham level without a hole, and its final-state part is the rest, which is negative where the hole is better screened. Satellites, multiplets and vibrations are left out.", "method": "Plane-wave PAW DFT in VASP 6.6.1, in r²SCAN, RPBE and PBEsol, all on that one structure, with a cutoff of 450 eV, real-space projectors, Gaussian smearing of 0.15 eV, a shifted 3×3 mesh, and the Coulomb kernel cut off across the vacuum. The PAW files are Ta_pv, Mg_GW, C and H. Each energy is the difference of two self-consistent total energies, with and without the hole (ΔSCF). The hole is spherical and has no spin, and the rest of the core is frozen. The runs have no spin. The electron goes to the Fermi level. Our own classical correction, for a charge and its mirror image with the calculated dipole, takes out the repulsion of the hole's periodic images. Charges are Bader's, from critic2, and count the hole's own. They're only a rough guide to a shift, since a hole makes its atom's basin swell, and the border between two atoms of one element moves easily. So a species' gain of Bader electrons overstates what the hole draws from the slab, most of all where its atom is bonded to the surface. A bond here is a distance within about 0.4 Å of the sum of two covalent radii.", "scale": "The calculation gives only differences, so each functional is made to match one measured line of each element, which no shift depends on: Mg 2p3/2 at 49.5 eV from the Fermi level in magnesium (as given by the X-Ray Data Booklet); C 1s at 290.84 eV in CH4 gas (as given by Wang and Chong, 2025); Ta 4f7/2 at 21.6 eV from the Fermi level in tantalum (as given by the X-Ray Data Booklet).", "known_errors": "Our lab check was on faces of metals, clean and with atoms or small molecules. r²SCAN missed 19 measured shifts of the substrate's own top atoms by 0.07 eV on average, or 20% of their mean size (RPBE by 0.06 eV and PBEsol by 0.06 eV), and by 0.1 at most, and had the right sign in 15 of the 15 of 0.2 eV or more. It missed 34 binding energies by 0.20 eV on average, or 0.05% (RPBE by 0.26 eV and PBEsol by 0.27 eV), and by 0.7 at most. In a change of those from one species or surface to another it missed by 0.29 eV, or 23% of the changes' mean size. That met our own marks. It had no case like this one, with such a species on this sort of substrate, so these values' errors may be larger. The scale of Mg is set in a metallic crystal, and carries over to other materials less well. On such scales r²SCAN's binding energies of gases were off from measurements by -0.1 to +0.1 eV for Sn, -1.2 to -0.3 eV for Ti, -1.1 to -0.3 eV for Cr, +0.3 to +0.4 eV for Fe and +0.2 to +0.9 eV for Co (at most 0.3%), and no other element was tested. A distance between such a line and another element's has that error too, and shifts between like compounds should be surer. On the molecules by which we chose the PAW files, r²SCAN's shifts differed on average from those of all-electron PySCF, whose whole core relaxes, by 0.29 eV for Mg (12%; 4 molecules; 0.07 eV in the final-state part alone), 0.05 eV for C (1%; 10 molecules; 0.03 eV in the final-state part alone) and 0.19 eV for Ta (6%; 3 molecules; 0.07 eV in the final-state part alone). In tests on Al, Cu or Ru, a line moved by 0.02 eV on average and 0.07 at most with the holes twice as far apart, at the same coverage (6 holes, in PBEsol); by 0.01 eV on average and 0.02 at most with a finer k-mesh (6 holes, in PBEsol); by 0.04 eV on average and 0.14 at most with a cutoff of 600 eV and exact projectors (6 holes, in r²SCAN). At the top of a tall species the holes' distance moved one by 0.11 eV. No thicker slab of a metal was tested. No shift of a surface species from a free molecule was checked against measurements, and such a one also has the error of the face's vacuum level. The lines are for this coverage, and include the field of the species in the other cells. In three PBEsol tests outside metals, a quarter of the coverage moved a line by 0.14 to 0.37 eV, or 14 to 27% of the species' change to the vacuum level. A line also depends on its structure: bonds 0.02 Å shorter moved one molecule's Hf 4f by 0.22 eV.", "substrate": {"about": "Its own lines are of a hole in a supercell of 64 atoms of the bulk crystal, at the slab's calculated lattice. The scales' crystals have lattices of their own, so even a pure metal's line can differ a little from the one that sets its scale.", "binding_energy_eV": {"Ta 4f7/2": {"r²SCAN": 21.57, "RPBE": 21.57, "PBEsol": 21.57}}, "clean_face's_work_function_eV": {"r²SCAN": 4.89, "RPBE": 4.66, "PBEsol": 4.88}, "work_function_with_the_species_in_r²SCAN_eV": 3.61}, "lines": [{"line": "Mg 2p3/2", "atom": "Mg1", "which_is": "Mg in C10H8Mg, bonded to 7 C, and to 3 Ta of the surface", "atoms_like_it_with_itself": 1, "bond_lengths_ang": {"C": "2.26 to 2.54", "surface Ta": [2.77, 3.25, 3.47]}, "height_over_the_clean_face's_outermost_heavy_atom_ang": 2.6, "binding_energy_eV": {"r²SCAN": 50.42, "RPBE": 50.36, "PBEsol": 50.26}, "shifts": [{"from": "free MgCp2's Mg bonded to 10 C", "eV": {"r²SCAN": -1.35, "RPBE": -1.5, "PBEsol": -1.36}, "initial-state_part_in_r²SCAN_eV": 1.45, "final-state_part_in_r²SCAN_eV": -2.8}], "in_r²SCAN": {"bader_charge_without_and_with_the_hole_e": [1.56, 1.22], "species'_gain_of_bader_electrons_with_the_hole": 1.34, "correction_for_the_hole's_images_already_included_eV": 0.0}}, {"line": "C 1s", "atom": "C2", "which_is": "C in C10H8Mg, bonded to 2 C and Mg, and to 3 Ta of the surface", "atoms_like_it_with_itself": 2, "bond_lengths_ang": {"C": [1.45, 1.47], "Mg": [2.48], "surface Ta": [2.26, 2.31, 2.52]}, "height_over_the_clean_face's_outermost_heavy_atom_ang": 1.6, "binding_energy_eV": {"r²SCAN": 283.64, "RPBE": 283.73, "PBEsol": 283.91}, "shifts": [{"from": "free MgCp2's C bonded to H, 2 C and Mg", "eV": {"r²SCAN": -1.44, "RPBE": -1.5, "PBEsol": -1.29}, "initial-state_part_in_r²SCAN_eV": 1.56, "final-state_part_in_r²SCAN_eV": -3.0}], "in_r²SCAN": {"bader_charge_without_and_with_the_hole_e": [-0.77, -1.39], "species'_gain_of_bader_electrons_with_the_hole": 0.8, "correction_for_the_hole's_images_already_included_eV": 0.0}}, {"line": "C 1s", "atom": "C3", "which_is": "C in C10H8Mg, bonded to H and 2 C, and to 3 Ta of the surface", "atoms_like_it_with_itself": 1, "bond_lengths_ang": {"H": [1.17], "C": [1.49, 1.5], "surface Ta": [2.35, 2.41, 2.58]}, "height_over_the_clean_face's_outermost_heavy_atom_ang": 1.8, "binding_energy_eV": {"r²SCAN": 284.61, "RPBE": 284.68, "PBEsol": 284.81}, "shifts": [{"from": "free MgCp2's C bonded to H, 2 C and Mg", "eV": {"r²SCAN": -0.47, "RPBE": -0.55, "PBEsol": -0.39}, "initial-state_part_in_r²SCAN_eV": 2.36, "final-state_part_in_r²SCAN_eV": -2.83}], "in_r²SCAN": {"bader_charge_without_and_with_the_hole_e": [-0.51, -1.23], "species'_gain_of_bader_electrons_with_the_hole": 0.76, "correction_for_the_hole's_images_already_included_eV": 0.0}}, {"line": "C 1s", "atom": "C4", "which_is": "C in C10H8Mg, bonded to H and 2 C, and to Ta of the surface", "atoms_like_it_with_itself": 2, "bond_lengths_ang": {"H": [1.09], "C": [1.44, 1.5], "surface Ta": [2.33]}, "height_over_the_clean_face's_outermost_heavy_atom_ang": 2.5, "binding_energy_eV": {"r²SCAN": 283.88, "RPBE": 283.91, "PBEsol": 284.03}, "shifts": [{"from": "free MgCp2's C bonded to H, 2 C and Mg", "eV": {"r²SCAN": -1.2, "RPBE": -1.32, "PBEsol": -1.17}, "initial-state_part_in_r²SCAN_eV": 1.61, "final-state_part_in_r²SCAN_eV": -2.81}], "in_r²SCAN": {"bader_charge_without_and_with_the_hole_e": [-0.29, -1.25], "species'_gain_of_bader_electrons_with_the_hole": 0.75, "range_of_the_like_atoms'_initial-state_shifts_from_this_one_eV": [0.0, 0.08], "correction_for_the_hole's_images_already_included_eV": -0.01}}, {"line": "C 1s", "atom": "C5", "which_is": "C in C10H8Mg, bonded to H, 2 C and Mg", "atoms_like_it_with_itself": 5, "bond_lengths_ang": {"H": [1.08], "C": [1.4, 1.41], "Mg": [2.43]}, "height_over_the_clean_face's_outermost_heavy_atom_ang": 3.8, "binding_energy_eV": {"r²SCAN": 284.42, "RPBE": 284.4, "PBEsol": 284.48}, "shifts": [{"from": "free MgCp2's C bonded to H, 2 C and Mg", "eV": {"r²SCAN": -0.66, "RPBE": -0.84, "PBEsol": -0.72}, "initial-state_part_in_r²SCAN_eV": 1.68, "final-state_part_in_r²SCAN_eV": -2.34}], "in_r²SCAN": {"bader_charge_without_and_with_the_hole_e": [-0.34, -1.32], "species'_gain_of_bader_electrons_with_the_hole": 0.73, "range_of_the_like_atoms'_initial-state_shifts_from_this_one_eV": [-0.31, 0.3], "correction_for_the_hole's_images_already_included_eV": -0.03}}, {"line": "Ta 4f7/2", "atom": "Ta6", "which_is": "surface Ta bonded to 2 H and 10 Ta, and to 2 C of the species", "atoms_like_it_with_itself": 1, "bond_lengths_ang": {"H": [1.99, 2.0], "Ta": "2.85 to 3.36", "species C": [2.52, 2.52]}, "height_over_the_clean_face's_outermost_heavy_atom_ang": 0.2, "binding_energy_eV": {"r²SCAN": 22.39, "RPBE": 22.35, "PBEsol": 22.33}, "shifts": [{"from": "the substrate's own line", "eV": {"r²SCAN": 0.83, "RPBE": 0.78, "PBEsol": 0.77}, "initial-state_part_in_r²SCAN_eV": 0.83, "final-state_part_in_r²SCAN_eV": 0.0}], "in_r²SCAN": {"bader_charge_without_and_with_the_hole_e": [0.62, -0.07], "correction_for_the_hole's_images_already_included_eV": 0.0}}, {"line": "Ta 4f7/2", "atom": "Ta7", "which_is": "surface Ta bonded to H and 10 Ta", "atoms_like_it_with_itself": 2, "bond_lengths_ang": {"H": [1.93], "Ta": "2.78 to 3.30"}, "height_over_the_clean_face's_outermost_heavy_atom_ang": 0.0, "binding_energy_eV": {"r²SCAN": 21.95, "RPBE": 21.91, "PBEsol": 21.91}, "shifts": [{"from": "the substrate's own line", "eV": {"r²SCAN": 0.38, "RPBE": 0.35, "PBEsol": 0.35}, "initial-state_part_in_r²SCAN_eV": 0.46, "final-state_part_in_r²SCAN_eV": -0.08}], "in_r²SCAN": {"bader_charge_without_and_with_the_hole_e": [0.09, -0.62], "range_of_the_like_atoms'_initial-state_shifts_from_this_one_eV": [0.0, 0.06], "correction_for_the_hole's_images_already_included_eV": 0.0}}, {"line": "Ta 4f7/2", "atom": "Ta8", "which_is": "surface Ta bonded to 10 Ta, and to 2 C and Mg of the species", "atoms_like_it_with_itself": 3, "bond_lengths_ang": {"Ta": "2.82 to 3.47", "species C": [2.33, 2.58], "species Mg": [3.47]}, "height_over_the_clean_face's_outermost_heavy_atom_ang": 0.3, "binding_energy_eV": {"r²SCAN": 22.21, "RPBE": 22.17, "PBEsol": 22.18}, "shifts": [{"from": "the substrate's own line", "eV": {"r²SCAN": 0.65, "RPBE": 0.61, "PBEsol": 0.61}, "initial-state_part_in_r²SCAN_eV": 0.69, "final-state_part_in_r²SCAN_eV": -0.04}], "in_r²SCAN": {"bader_charge_without_and_with_the_hole_e": [0.31, -0.4], "range_of_the_like_atoms'_initial-state_shifts_from_this_one_eV": [-0.25, 0.15], "correction_for_the_hole's_images_already_included_eV": 0.0}}, {"line": "Ta 4f7/2", "atom": "Ta9", "which_is": "surface Ta bonded to H and 10 Ta, and to C of the species", "atoms_like_it_with_itself": 3, "bond_lengths_ang": {"H": [2.08], "Ta": "2.82 to 3.32", "species C": [2.26]}, "height_over_the_clean_face's_outermost_heavy_atom_ang": 0.1, "binding_energy_eV": {"r²SCAN": 22.06, "RPBE": 22.02, "PBEsol": 22.01}, "shifts": [{"from": "the substrate's own line", "eV": {"r²SCAN": 0.49, "RPBE": 0.45, "PBEsol": 0.45}, "initial-state_part_in_r²SCAN_eV": 0.54, "final-state_part_in_r²SCAN_eV": -0.05}], "in_r²SCAN": {"bader_charge_without_and_with_the_hole_e": [0.43, -0.29], "range_of_the_like_atoms'_initial-state_shifts_from_this_one_eV": [-0.05, 0.03], "correction_for_the_hole's_images_already_included_eV": 0.0}}], "agreement_of_the_functionals": {"shifts_whose_sign_they_agree_on": 9, "shifts_whose_sign_they_disagree_on": 0, "their_mean_span": "0.11 eV, or 14% of the shifts' mean size"}, "clean_face's_top_atoms'_binding_energies_in_r²SCAN_eV": ["Ta bonded to 10 Ta, 0.0 Å deep: 21.91", "Ta bonded to 14 Ta, 2.2 Å deep: 21.58"], "structure": {"about": "In Å, with z along the outward normal. The atoms with lines are numbered, and the rest of the species and the slab's nearest atoms follow.", "cell_ang": [[11.41, 0.0, 0.0], [-3.803, 10.757, 0.0], [0.0, 0.0, 22.0]], "atoms": ["Mg1 0.00 0.00 0.00", "C2 0.76 2.14 -0.99", "C3 -0.06 -3.26 -0.73", "C4 1.21 -2.75 -0.12", "C5 1.30 1.64 1.22", "Ta6 2.48 3.29 -2.42", "Ta7 1.53 6.02 -2.56", "Ta8 1.57 -2.05 -2.32", "Ta9 -0.37 3.38 -2.51", "C -1.13 -2.50 -0.02", "C -0.52 -1.88 1.15", "C 0.85 -2.02 1.08", "H -0.17 -4.41 -0.58", "H -2.13 -2.92 0.06", "H -1.08 -1.44 1.97", "H 1.56 -1.67 1.81", "H 2.11 -3.37 -0.09", "C 0.36 2.30 0.40", "C 2.24 0.99 0.40", "C 1.96 1.29 -0.98", "H -0.48 2.89 0.74", "H 1.28 1.61 2.30", "H 3.05 0.36 0.75", "H 1.13 4.44 -1.52", "H 4.03 2.40 -1.52", "Ta -0.42 -4.71 -2.55", "Ta 3.52 0.63 -2.49", "Ta 0.55 0.57 -2.66", "Ta -1.29 -1.90 -2.30", "Ta 0.58 4.69 -4.81", "Ta 2.50 7.37 -4.82", "Ta 2.49 -4.70 -2.62", "Ta 0.65 8.72 -2.58", "Ta 4.36 5.99 -2.62", "Ta -1.30 2.00 -4.82", "Ta -3.22 3.42 -2.55", "Ta 1.57 2.00 -4.82", "Ta 3.43 4.65 -4.80", "Ta 5.38 3.30 -2.57", "Ta 0.59 -3.37 -4.79", "Ta 2.50 -0.70 -4.79", "Ta -0.35 7.38 -4.81", "Ta -2.30 0.76 -2.58", "Ta -2.28 4.70 -4.81", "Ta 3.46 8.69 -2.59", "Ta 4.41 1.97 -4.82", "Ta -0.38 -0.72 -4.86"]}, "run_times": ["the ground state of a slab in VASP, in PBEsol and then RPBE and then r²SCAN (85 atoms): 1,961 s on 16 vCPUs (Intel Xeon).", "a core hole of a slab in VASP, in PBEsol and then RPBE and then r²SCAN, 9 runs (85 atoms): 1,673 to 3,098 s each on 16 vCPUs (AMD EPYC, Intel Xeon)."]}